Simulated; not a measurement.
{"formula": "ScRh6P4", "space_group": "P-6", "property": "dilute substitutional solute", "of": {"solute": "Mn"}, "method": {"name": "r²SCAN supercell, relaxed in a fixed cell and corrected for its strain", "program": "dft", "known_error": "In pure non-magnetic metals, plain r²SCAN missed 22 measured heats of solution by 0.13 eV on average and up to 0.5, 32 changes of volume by 0.6 Å³ and up to 3.8, with transition metals' the worst, and 18 bindings with a vacancy by 0.07 eV and up to 0.2, and all three heats at saturation were 0.3 to 0.7 eV too high; no compound was checked."}, "notes": ["One atom of Mn took the place of one of Rh or Sc or P in a supercell of 66 atoms that repeats every 10.1 Å, and the atoms were relaxed in the fixed cell. Each of five unlike sites was calculated.", "An element's sites are numbered in the order in which the structure lists them."], "caution": "The crystal's structure or ground state is in some doubt; see the notes after the results.", "structure": {"cell": {"a": 6.949, "c": 3.683}, "sites": [["Sc", "1a", 0, 0, 0], ["Rh", "3j", 0.4947, 0.066, 0], ["Rh", "3k", 0.1738, 0.7842, 0.5], ["P", "1c", "1/3", "2/3", 0], ["P", "3k", 0.3649, 0.1703, 0.5]], "relaxed_in": "r²SCAN", "starting_structure": "a calculated one from the Materials Project"}, "values": {"replaces": "Rh", "site": ["Rh", "3j", 0.4947, 0.066, 0], "heat_of_solution_from_its_element_eV": -0.62, "chemical_potential_of_the_replaced_atom_for_that_heat_from_its_element_eV": -0.95, "heat_of_solution_at_saturation_eV": 0.02, "change_of_volume_Å3_per_solute_atom": -0.4, "solute_moment_μB": 3.4}, "ground_state": {"method": "r²SCAN", "program": "dft", "energy_above_hull_meV_per_atom": 46, "magnetic_order": "none"}, "notes_on_the_results": {"notes": ["Its heat of solution on Rh1 is −0.62 eV, counted from antiferromagnetic δ-Mn (space group Im-3m, lower in r²SCAN than its usual form), so dissolving it gives off heat. By these energies the host lies above a mixture of other phases, and so can't grow in equilibrium. The conditions that those would set stand in for its growth, and of them the one that favours the solute most is taken, with a chemical potential, counted from the element at 0 K, of −0.95 eV for Rh, in equilibrium with solid Rh₂P from the Materials Project and solid RhP₂ from the Materials Project. The heat would be −0.34 eV on Sc, −0.05 eV on Rh2, 0.88 eV on P2 and 1.06 eV on P1, in the growth that favours each. So those differences needn't be site preferences. The Mn prefers the site of Rh1 to that of Sc by 0.28 eV where the host is grown poorest in Rh or Sc, and the site of Rh1 to that of Sc by 0.43 eV where it is poorest in P. At saturation the heat on Rh1 is 0.02 eV, with chemical potentials, counted from the elements at 0 K, of −0.64 eV for Mn and −0.95 eV for Rh, in equilibrium with solid Rh₂P from the Materials Project and solid MnRhP from the Materials Project. With little or no cost even then, it may dissolve far beyond the dilute limit, or form a compound that isn't listed. The host lies 46 meV per atom above its competing phases of other formulas, and is taken as level with them for the chemical potentials, which is a convention: setting them by the host and some of those phases could move a heat by many times that much.", "With the Mn on Rh1, relaxing moves the nearest atoms: 5 P by 0.04 Å outwards. The Mn ends 0.16 Å off the site, and as nearest neighbours has 5 P at 2.43 to 2.69 Å and 6 Rh at 2.71 to 2.83 Å. By the cell's stress and the host's bulk modulus, each atom of Mn would shrink the crystal by 0.4 Å³, or 3% of a mean atom's volume. The Mn has a moment of 3.38 μB. A real solute's may fluctuate or be screened, which this calculation can't show, and its size and heat depend on it. The cell has a net moment of 3.51 μB, along the solute's. The host's largest moments, up to 0.14 μB, are on 1 Rh at 2.8 Å from the solute's site.", "On Sc the Mn would change the volume by −2.1 Å³, has a moment of 4.29 μB, and has 6 P at 2.84 Å and 9 Rh at 2.96 to 3.28 Å. On Rh2 it would change the volume by −3.3 Å³, has a moment of 1.41 μB, and has 4 P at 2.18 to 2.35 Å. On P2 it would change the volume by +2.0 Å³, has a moment of 3.71 μB, and has 6 Rh at 2.46 to 2.60 Å and 2 P at 2.70 to 2.75 Å. On P1 it would change the volume by +6.0 Å³, has a moment of 4.07 μB, and has 9 Rh at 2.58 Å.", "No site between the atoms was calculated. Each cell was relaxed again after the Mn had been pushed 0.3 Å off its place, so that no symmetry could hold it. That gained no more than 0.02 eV. A lower form may still have been missed. Zero-point motion and the entropy of vibrations are left out.", "The remaining notes are on the crystal's structure and ground state.", "Learned potentials relaxed some other structures of this formula and put them higher, and DFT didn't calculate them, so one may still be lower."]}, "run_times": {"this_property": ["Choice of a supercell: 2 s on 16 vCPUs (AMD EPYC).", "r²SCAN single point, 13 runs: from 22 s (11 atoms, 972 k-points) to 23 min (66 atoms, 162 k-points, spin-polarised) on 16 vCPUs, summing to 76 min.", "r²SCAN relaxation in a fixed cell, 20 runs (66 atoms, 3×3×3 k-mesh): from 41 s (4 steps) to 7.8 min (spin-polarised, 6 steps) on 16 vCPUs, summing to 71 min.", "Together these used 39 vCPU-hours.", "Its runs, timed or not, include those on the perfect crystal, but not any shared ones behind its elements' energies and its competing phases."]}}